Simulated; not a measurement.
{"material": "amorphous Hf₀.₉Nb₀.₁O₂.₀₅ on 4H-SiC", "family": "amorphous insulators on GaN and silicon carbide", "design": {"channel": "4H-SiC", "host": "Hf", "guest": "Nb", "share": 0.1, "nitrogen": 0}, "what": "one periodic stack of amorphous Hf₀.₉Nb₀.₁O₂.₀₅ and 4H-SiC(0001), with two interfaces", "formula": "Hf32Nb4C120H24O86Si120", "method": "Quenched from the melt with the learned potential PET-MAD, and partly relaxed in r²SCAN with the channel's inner planes held. The barriers use this stack's line-up, HSE06 edges for the channel, and dielectric-dependent PBE0 edges for the vibrating glass. The channel is two mirrored halves, whose backs are capped with hydrogen and face each other across a gap.", "check_against_measurements": {"summary": "Barriers for holes were compared with 18 photoemission values from three groups, mostly of simple oxides on GaN. A change of insulator within one group's values was 0.63 eV off, against 1.03 eV for predicting no change, but among the metal oxides alone it was hardly better than predicting no change. Barriers for electrons failed the same check (1.6 eV off, no better than no change), and oxynitrides, the interface's own dipole and the other properties are unchecked.", "properties": {"barrier for holes": {"bar": "missed, with an error in a change of 0.63 eV, where 0.5 was allowed and predicting no change gives 1.03", "least_change_taken_as_resolved": "0.65 eV"}}, "failed": {"barrier for electrons": "an error in a change of 1.63 eV, against a bar of 0.50 and 1.60 for predicting no change"}}, "known_limit": "Against 12 measured cases on GaN and SiC, ten of this method's conduction edges were within about 0.8 eV, as often high as low. MgO's was about 3 eV too low, and that of an oxide of Al and Ti 1.5 eV too high. So a change in the barrier for electrons between insulators was no better than predicting none.", "caveats": ["By our own rule, a cell is partly crystallised if its cations' strongest Bragg peak is over half a perfect crystal's. Glassy ones have 0.15 to 0.4 of it, and some lie between.", "The hybrid's gaps of these glasses can miss those of real films by about 2 eV either way. Silica's is 9.9 eV against a measured 8.9 (Afanas'ev and Stesmans, 2000), and MgO's barriers on GaN are 2.3 eV for holes and 0.1 for electrons, against a measured 1.2 and 2.8 (Supardan and colleagues, 2019)."], "against_photoemission": "This very pair wasn't compared. In the check's HfO₂ on 4H-SiC, the insulator's conduction edge over the channel's valence edge is 0.23 eV above one group's measured value, and the barrier for holes is 0.57 eV above one group's measured value. This design may miss by another amount.", "quench_ps": 13.8, "partly_crystallised": false, "strongest_bragg_peak_of_the_cations": 0.339, "barriers_ev": {"electrons": 0.903, "holes": 1.843}, "r2scan_gap_at_one_k_point_ev": 1.982, "largest_force_left_ev_angstrom": 0.084, "structure_from_learned_potential": {"lattice_angstrom": [[9.228, 5.328, 0.0], [-9.228, 5.328, 0.0], [0.0, 0.0, 46.06]], "sites_fractional": [["Si", 0.0031, 0.4945, 0.596], ["Si", 0.1719, 0.832, 0.5966], ["Si", 0.001, 0.9991, 0.595], ["Si", 0.1693, 0.3285, 0.597], ["Si", 0.3432, 0.6685, 0.5952], ["Si", 0.3368, 0.1657, 0.5943], ["Si", 0.5069, 0.5036, 0.5967], ["Si", 0.6722, 0.8339, 0.5943], ["Si", 0.5027, 0.0009, 0.5948], ["Si", 0.6707, 0.3335, 0.5949], ["Si", 0.8402, 0.6679, 0.5934], ["Si", 0.837, 0.1653, 0.5946], ["C", 0.1712, 0.6649, 0.5829], ["C", 0.3355, 0.9987, 0.5813], ["C", 0.1693, 0.1646, 0.5815], ["C", 0.3372, 0.4984, 0.5831], ["C", 0.5052, 0.8356, 0.5811], ["C", 0.5037, 0.3352, 0.5821], ["C", 0.6704, 0.6663, 0.581], ["C", 0.8366, 0.9995, 0.5807], ["C", 0.6692, 0.1667, 0.5815], ["C", 0.8377, 0.4983, 0.5812], ["C", 0.0071, 0.8353, 0.5818], ["C", 0.0052, 0.331, 0.5814], ["Si", 0.1673, 0.6663, 0.541], ["Si", 0.3332, 0.9994, 0.5404], ["Si", 0.1667, 0.1663, 0.5405], ["Si", 0.3337, 0.4994, 0.5411], ["Si", 0.5008, 0.8339, 0.5402], ["Si", 0.5007, 0.3342, 0.5406], ["Si", 0.6667, 0.6662, 0.5403], ["Si", 0.834, 1.0, 0.5401], ["Si", 0.667, 0.1667, 0.5404], ["Si", 0.834, 0.4993, 0.5404], ["Si", 0.0018, 0.8341, 0.5405], ["Si", 0.0012, 0.333, 0.5406], ["C", 0.1667, 0.5, 0.5268], ["C", 0.3333, 0.8333, 0.5268], ["C", 0.1667, 1.0, 0.5268], ["C", 0.3333, 0.3333, 0.5268], ["C", 0.5, 0.6667, 0.5268], ["C", 0.5, 0.1667, 0.5268], ["C", 0.6667, 0.5, 0.5268], ["C", 0.8333, 0.8333, 0.5268], ["C", 0.6667, 1.0, 0.5268], ["C", 0.8333, 0.3333, 0.5268], ["C", 0.0, 0.6667, 0.5268], ["C", 0.0, 0.1667, 0.5268], ["Si", 0.1667, 0.5, 0.4856], ["Si", 0.3333, 0.8333, 0.4856], ["Si", 0.1667, 1.0, 0.4856], ["Si", 0.3333, 0.3333, 0.4856], ["Si", 0.5, 0.6667, 0.4856], ["Si", 0.5, 0.1667, 0.4856], ["Si", 0.6667, 0.5, 0.4856], ["Si", 0.8333, 0.8333, 0.4856], ["Si", 0.6667, 1.0, 0.4856], ["Si", 0.8333, 0.3333, 0.4856], ["Si", 0.0, 0.6667, 0.4856], ["Si", 0.0, 0.1667, 0.4856], ["C", 0.1667, 0.6667, 0.4719], ["C", 0.3333, 0.0, 0.4719], ["C", 0.1667, 0.1667, 0.4719], ["C", 0.3333, 0.5, 0.4719], ["C", 0.5, 0.8333, 0.4719], ["C", 0.5, 0.3333, 0.4719], ["C", 0.6667, 0.6667, 0.4719], ["C", 0.8333, 0.0, 0.4719], ["C", 0.6667, 0.1667, 0.4719], ["C", 0.8333, 0.5, 0.4719], ["C", 0.0, 0.8333, 0.4719], ["C", 0.0, 0.3333, 0.4719], ["Si", 0.1667, 0.6667, 0.431], ["Si", 0.3333, 0.0, 0.431], ["Si", 0.1667, 0.1667, 0.431], ["Si", 0.3333, 0.5, 0.431], ["Si", 0.5, 0.8333, 0.431], ["Si", 0.5, 0.3333, 0.431], ["Si", 0.6667, 0.6667, 0.431], ["Si", 0.8333, 0.0, 0.431], ["Si", 0.6667, 0.1667, 0.431], ["Si", 0.8333, 0.5, 0.431], ["Si", 0.0, 0.8333, 0.431], ["Si", 0.0, 0.3333, 0.431], ["C", 1.0, 0.5, 0.4174], ["C", 0.1667, 0.8333, 0.4174], ["C", 0.0, 0.0, 0.4174], ["C", 0.1667, 0.3333, 0.4174], ["C", 0.3333, 0.6667, 0.4174], ["C", 0.3333, 0.1667, 0.4174], ["C", 0.5, 0.5, 0.4174], ["C", 0.6667, 0.8333, 0.4174], ["C", 0.5, 1.0, 0.4174], ["C", 0.6667, 0.3333, 0.4174], ["C", 0.8333, 0.6667, 0.4174], ["C", 0.8333, 0.1667, 0.4174], ["Si", 1.0, 0.5, 0.3763], ["Si", 0.1667, 0.8333, 0.3763], ["Si", 0.0, 0.0, 0.3763], ["Si", 0.1667, 0.3333, 0.3763], ["Si", 0.3333, 0.6667, 0.3763], ["Si", 0.3333, 0.1667, 0.3763], ["Si", 0.5, 0.5, 0.3763], ["Si", 0.6667, 0.8333, 0.3763], ["Si", 0.5, 1.0, 0.3763], ["Si", 0.6667, 0.3333, 0.3763], ["Si", 0.8333, 0.6667, 0.3763], ["Si", 0.8333, 0.1667, 0.3763], ["C", 0.1667, 0.6667, 0.3626], ["C", 0.3333, 0.0, 0.3626], ["C", 0.1667, 0.1667, 0.3626], ["C", 0.3333, 0.5, 0.3626], ["C", 0.5, 0.8333, 0.3626], ["C", 0.5, 0.3333, 0.3626], ["C", 0.6667, 0.6667, 0.3626], ["C", 0.8333, 0.0, 0.3626], ["C", 0.6667, 0.1667, 0.3626], ["C", 0.8333, 0.5, 0.3626], ["C", 0.0, 0.8333, 0.3626], ["C", 0.0, 0.3333, 0.3626], ["H", 0.1667, 0.6667, 0.3394], ["H", 0.3333, 0.0, 0.3394], ["H", 0.1667, 0.1667, 0.3394], ["H", 0.3333, 0.5, 0.3394], ["H", 0.5, 0.8333, 0.3394], ["H", 0.5, 0.3333, 0.3394], ["H", 0.6667, 0.6667, 0.3394], ["H", 0.8333, 0.0, 0.3394], ["H", 0.6667, 0.1667, 0.3394], ["H", 0.8333, 0.5, 0.3394], ["H", 0.0, 0.8333, 0.3394], ["H", 0.0, 0.3333, 0.3394], ["Si", 0.9952, 0.5047, 0.0001], ["Si", 0.1634, 0.8364, 0.0014], ["Si", 0.0001, 0.0058, 0.9982], ["Si", 0.1582, 0.3361, 0.9994], ["Si", 0.3303, 0.6741, 0.9994], ["Si", 0.3294, 0.173, 0.9988], ["Si", 0.4968, 0.5071, 0.0005], ["Si", 0.6637, 0.8428, 0.9997], ["Si", 0.4952, 0.0051, 0.9994], ["Si", 0.6652, 0.3458, 0.9977], ["Si", 0.8303, 0.6718, 0.0008], ["Si", 0.8266, 0.1736, 0.0012], ["C", 0.1638, 0.6698, 0.0137], ["C", 0.3304, 0.0055, 0.0131], ["C", 0.1636, 0.1718, 0.0131], ["C", 0.3276, 0.5043, 0.0125], ["C", 0.4969, 0.8394, 0.0137], ["C", 0.4965, 0.3389, 0.0126], ["C", 0.6632, 0.6745, 0.0137], ["C", 0.8326, 0.0064, 0.0124], ["C", 0.6598, 0.1729, 0.0129], ["C", 0.831, 0.5051, 0.0141], ["C", 0.9985, 0.8396, 0.0134], ["C", 0.9948, 0.3375, 0.0142], ["Si", 0.1662, 0.6669, 0.0547], ["Si", 0.3332, 0.0012, 0.0545], ["Si", 0.1662, 0.1675, 0.0542], ["Si", 0.3322, 0.5006, 0.0542], ["Si", 0.4995, 0.8343, 0.0546], ["Si", 0.4996, 0.3342, 0.0541], ["Si", 0.666, 0.6681, 0.0546], ["Si", 0.8335, 0.0009, 0.0542], ["Si", 0.6652, 0.168, 0.0543], ["Si", 0.8328, 0.5003, 0.0546], ["Si", 0.9999, 0.8347, 0.0546], ["Si", 0.9991, 0.3339, 0.0548], ["C", 0.1667, 0.5, 0.0682], ["C", 0.3333, 0.8333, 0.0682], ["C", 0.1667, 1.0, 0.0682], ["C", 0.3333, 0.3333, 0.0682], ["C", 0.5, 0.6667, 0.0682], ["C", 0.5, 0.1667, 0.0682], ["C", 0.6667, 0.5, 0.0682], ["C", 0.8333, 0.8333, 0.0682], ["C", 0.6667, 1.0, 0.0682], ["C", 0.8333, 0.3333, 0.0682], ["C", 0.0, 0.6667, 0.0682], ["C", 0.0, 0.1667, 0.0682], ["Si", 0.1667, 0.5, 0.1093], ["Si", 0.3333, 0.8333, 0.1093], ["Si", 0.1667, 1.0, 0.1093], ["Si", 0.3333, 0.3333, 0.1093], ["Si", 0.5, 0.6667, 0.1093], ["Si", 0.5, 0.1667, 0.1093], ["Si", 0.6667, 0.5, 0.1093], ["Si", 0.8333, 0.8333, 0.1093], ["Si", 0.6667, 1.0, 0.1093], ["Si", 0.8333, 0.3333, 0.1093], ["Si", 0.0, 0.6667, 0.1093], ["Si", 0.0, 0.1667, 0.1093], ["C", 0.1667, 0.6667, 0.123], ["C", 0.3333, 0.0, 0.123], ["C", 0.1667, 0.1667, 0.123], ["C", 0.3333, 0.5, 0.123], ["C", 0.5, 0.8333, 0.123], ["C", 0.5, 0.3333, 0.123], ["C", 0.6667, 0.6667, 0.123], ["C", 0.8333, 0.0, 0.123], ["C", 0.6667, 0.1667, 0.123], ["C", 0.8333, 0.5, 0.123], ["C", 0.0, 0.8333, 0.123], ["C", 0.0, 0.3333, 0.123], ["Si", 0.1667, 0.6667, 0.164], ["Si", 0.3333, 0.0, 0.164], ["Si", 0.1667, 0.1667, 0.164], ["Si", 0.3333, 0.5, 0.164], ["Si", 0.5, 0.8333, 0.164], ["Si", 0.5, 0.3333, 0.164], ["Si", 0.6667, 0.6667, 0.164], ["Si", 0.8333, 0.0, 0.164], ["Si", 0.6667, 0.1667, 0.164], ["Si", 0.8333, 0.5, 0.164], ["Si", 0.0, 0.8333, 0.164], ["Si", 0.0, 0.3333, 0.164], ["C", 1.0, 0.5, 0.1775], ["C", 0.1667, 0.8333, 0.1775], ["C", 0.0, 0.0, 0.1775], ["C", 0.1667, 0.3333, 0.1775], ["C", 0.3333, 0.6667, 0.1775], ["C", 0.3333, 0.1667, 0.1775], ["C", 0.5, 0.5, 0.1775], ["C", 0.6667, 0.8333, 0.1775], ["C", 0.5, 1.0, 0.1775], ["C", 0.6667, 0.3333, 0.1775], ["C", 0.8333, 0.6667, 0.1775], ["C", 0.8333, 0.1667, 0.1775], ["Si", 1.0, 0.5, 0.2187], ["Si", 0.1667, 0.8333, 0.2187], ["Si", 0.0, 0.0, 0.2187], ["Si", 0.1667, 0.3333, 0.2187], ["Si", 0.3333, 0.6667, 0.2187], ["Si", 0.3333, 0.1667, 0.2187], ["Si", 0.5, 0.5, 0.2187], ["Si", 0.6667, 0.8333, 0.2187], ["Si", 0.5, 1.0, 0.2187], ["Si", 0.6667, 0.3333, 0.2187], ["Si", 0.8333, 0.6667, 0.2187], ["Si", 0.8333, 0.1667, 0.2187], ["C", 0.1667, 0.6667, 0.2323], ["C", 0.3333, 0.0, 0.2323], ["C", 0.1667, 0.1667, 0.2323], ["C", 0.3333, 0.5, 0.2323], ["C", 0.5, 0.8333, 0.2323], ["C", 0.5, 0.3333, 0.2323], ["C", 0.6667, 0.6667, 0.2323], ["C", 0.8333, 0.0, 0.2323], ["C", 0.6667, 0.1667, 0.2323], ["C", 0.8333, 0.5, 0.2323], ["C", 0.0, 0.8333, 0.2323], ["C", 0.0, 0.3333, 0.2323], ["H", 0.1667, 0.6667, 0.2556], ["H", 0.3333, 0.0, 0.2556], ["H", 0.1667, 0.1667, 0.2556], ["H", 0.3333, 0.5, 0.2556], ["H", 0.5, 0.8333, 0.2556], ["H", 0.5, 0.3333, 0.2556], ["H", 0.6667, 0.6667, 0.2556], ["H", 0.8333, 0.0, 0.2556], ["H", 0.6667, 0.1667, 0.2556], ["H", 0.8333, 0.5, 0.2556], ["H", 0.0, 0.8333, 0.2556], ["H", 0.0, 0.3333, 0.2556], ["O", 0.8485, 0.6701, 0.6283], ["O", 0.1899, 0.8149, 0.7775], ["O", 0.933, 0.6763, 0.9133], ["O", 0.3001, 0.6525, 0.6825], ["O", 0.8126, 0.1816, 0.9652], ["O", 0.2144, 0.7028, 0.9074], ["Hf", 0.8909, 0.3165, 0.6609], ["O", 0.5906, 0.1237, 0.9066], ["O", 0.5892, 0.8843, 0.859], ["O", 0.0681, 0.0375, 0.8865], ["Hf", 0.1953, 0.0306, 0.7782], ["O", 0.6713, 0.3712, 0.9631], ["Hf", 0.8703, 0.3748, 0.8284], ["O", 0.1931, 0.3088, 0.8539], ["O", 0.8071, 0.4815, 0.8575], ["Hf", 0.0432, 0.0982, 0.7236], ["Hf", 0.4997, 0.1713, 0.6615], ["O", 0.4913, 0.0034, 0.6308], ["Hf", 0.3727, 0.3995, 0.8833], ["Hf", 0.3377, 0.8233, 0.6574], ["Hf", 0.6645, 0.0373, 0.8297], ["O", 0.6006, 0.8504, 0.6826], ["O", 0.8481, 0.8598, 0.8223], ["O", 0.523, 0.52, 0.633], ["O", 0.3891, 0.5739, 0.9085], ["O", 0.9941, 0.4731, 0.6309], ["O", 0.8502, 0.098, 0.6839], ["O", 0.1883, 0.9722, 0.8228], ["O", 0.3488, 0.4564, 0.7965], ["Hf", 0.8362, 0.9005, 0.7787], ["O", 0.7713, 0.2073, 0.7383], ["O", 0.9945, 0.4974, 0.9645], ["O", 0.6949, 0.2162, 0.6838], ["O", 0.2548, 0.9721, 0.9145], ["O", 0.0214, 0.7534, 0.8567], ["O", 0.0146, 0.9813, 0.6856], ["Hf", 0.9852, 0.3414, 0.9395], ["Hf", 0.9535, 0.6656, 0.7622], ["Hf", 0.2143, 0.9961, 0.8669], ["O", 0.3258, 0.1442, 0.6839], ["O", 0.1758, 0.8303, 0.9654], ["O", 0.0033, 0.4013, 0.6975], ["Hf", 0.398, 0.7861, 0.771], ["O", 0.5561, 0.3693, 0.6807], ["Nb", 0.8112, 0.4039, 0.7194], ["O", 0.4891, 0.9977, 0.9628], ["O", 0.0398, 0.0955, 0.7795], ["O", 0.3395, 0.6936, 0.9634], ["Hf", 0.824, 0.67, 0.8293], ["Hf", 0.2221, 0.473, 0.8255], ["O", 0.7074, 0.6942, 0.6766], ["Hf", 0.423, 0.3153, 0.7168], ["O", 0.6663, 0.3334, 0.6311], ["Hf", 0.7188, 0.5318, 0.6576], ["O", 0.5917, 0.2837, 0.7322], ["O", 0.051, 0.404, 0.8987], ["Hf", 0.6686, 0.0413, 0.9334], ["O", 0.5079, 0.9779, 0.7999], ["Hf", 0.6555, 0.0315, 0.707], ["O", 0.3171, 0.168, 0.9633], ["O", 0.4501, 0.9858, 0.6853], ["Hf", 0.9258, 0.2361, 0.7698], ["Nb", 0.5416, 0.5561, 0.7857], ["O", 0.5762, 0.7508, 0.7784], ["Hf", 0.4038, 0.7472, 0.8764], ["Nb", 0.3018, 0.8409, 0.9363], ["Nb", 0.522, 0.6752, 0.9384], ["O", 0.6795, 0.835, 0.6295], ["Hf", 0.1652, 0.7574, 0.8234], ["O", 0.5079, 0.4582, 0.7517], ["O", 0.0874, 0.2988, 0.7414], ["O", 0.4087, 0.4958, 0.6994], ["O", 0.1709, 0.309, 0.6324], ["O", 0.9571, 0.4764, 0.7501], ["O", 0.6777, 0.6947, 0.9204], ["O", 0.5, 0.528, 0.9648], ["O", 0.7879, 0.0531, 0.7944], ["O", 0.808, 0.4005, 0.9102], ["O", 0.2429, 0.1435, 0.7381], ["Hf", 0.0163, 0.2041, 0.8803], ["O", 0.2152, 0.2769, 0.9115], ["O", 0.301, 0.6846, 0.81], ["O", 0.0882, 0.5451, 0.8472], ["O", 0.8818, 0.2041, 0.8495], ["O", 0.7587, 0.2823, 0.7919], ["O", 0.0033, 0.8757, 0.7539], ["O", 0.2903, 0.6237, 0.7445], ["O", 0.3064, 0.8571, 0.859], ["O", 0.3392, 0.1638, 0.6303], ["O", 0.6509, 0.21, 0.844], ["O", 0.8726, 0.1336, 0.9155], ["O", 0.4073, 0.1567, 0.7806], ["O", 0.8299, 0.998, 0.7387], ["Hf", 0.2069, 0.4762, 0.7129], ["O", 0.1887, 0.8296, 0.6325], ["Hf", 0.5761, 0.1485, 0.7682], ["O", 0.9945, 0.0019, 0.6312], ["O", 0.3762, 0.6878, 0.6309], ["O", 0.8502, 0.4855, 0.679], ["O", 0.1685, 0.2656, 0.6932], ["O", 0.8357, 0.1638, 0.6297], ["Hf", 0.167, 0.0918, 0.9326], ["Hf", 0.1712, 0.1505, 0.659], ["Hf", 0.6193, 0.2862, 0.882], ["O", 0.3869, 0.2022, 0.8717], ["O", 0.0129, 0.0111, 0.9626], ["O", 0.6118, 0.5298, 0.823], ["O", 0.4939, 0.8435, 0.9179], ["O", 0.5147, 0.9615, 0.7434], ["O", 0.0325, 0.3721, 0.8027], ["Hf", 0.4902, 0.6421, 0.6669], ["O", 0.9518, 0.606, 0.8061], ["O", 0.1331, 0.3291, 0.964], ["O", 0.8103, 0.5725, 0.7292], ["O", 0.6534, 0.8583, 0.9636], ["Hf", 0.8184, 0.9148, 0.6637], ["Hf", 0.988, 0.5719, 0.8872], ["Hf", 0.7471, 0.5409, 0.9323], ["O", 0.3871, 0.5724, 0.8561], ["O", 0.7819, 0.674, 0.7816], ["O", 0.5682, 0.4324, 0.9], ["O", 0.8258, 0.6721, 0.9664]]}, "structure_after_r2scan": {"lattice_angstrom": [[9.228, 5.328, 0.0], [-9.228, 5.328, 0.0], [0.0, 0.0, 46.06]], "sites_fractional": [["Si", 0.0032, 0.4983, 0.5949], ["Si", 0.1715, 0.8313, 0.5964], ["Si", 0.0002, 0.9992, 0.5941], ["Si", 0.1694, 0.3303, 0.5962], ["Si", 0.34, 0.6666, 0.5947], ["Si", 0.3351, 0.1647, 0.5938], ["Si", 0.5038, 0.5018, 0.596], ["Si", 0.6703, 0.835, 0.5946], ["Si", 0.5003, 0.9996, 0.5957], ["Si", 0.6697, 0.3333, 0.5947], ["Si", 0.8376, 0.6705, 0.5948], ["Si", 0.8369, 0.1661, 0.5949], ["C", 0.1707, 0.6655, 0.582], ["C", 0.3347, 0.9985, 0.5812], ["C", 0.1685, 0.1651, 0.5812], ["C", 0.3361, 0.4983, 0.5823], ["C", 0.5032, 0.8351, 0.5815], ["C", 0.5028, 0.3343, 0.582], ["C", 0.6688, 0.6669, 0.5814], ["C", 0.8355, 0.0004, 0.5807], ["C", 0.6683, 0.1661, 0.5821], ["C", 0.8359, 0.5011, 0.5818], ["C", 0.0052, 0.834, 0.582], ["C", 0.004, 0.3325, 0.5814], ["Si", 0.1674, 0.6664, 0.5407], ["Si", 0.3331, 0.9992, 0.5404], ["Si", 0.1666, 0.1663, 0.5403], ["Si", 0.3336, 0.4995, 0.5408], ["Si", 0.5005, 0.834, 0.5405], ["Si", 0.5006, 0.3339, 0.5405], ["Si", 0.6666, 0.6664, 0.5405], ["Si", 0.8336, 0.0002, 0.5401], ["Si", 0.6667, 0.1663, 0.5406], ["Si", 0.8335, 0.5001, 0.5405], ["Si", 0.0013, 0.8335, 0.5406], ["Si", 0.001, 0.3331, 0.5406], ["C", 0.1667, 0.5, 0.5268], ["C", 0.3333, 0.8333, 0.5268], ["C", 0.1667, 1.0, 0.5268], ["C", 0.3333, 0.3333, 0.5268], ["C", 0.5, 0.6667, 0.5268], ["C", 0.5, 0.1667, 0.5268], ["C", 0.6667, 0.5, 0.5268], ["C", 0.8333, 0.8333, 0.5268], ["C", 0.6667, 1.0, 0.5268], ["C", 0.8333, 0.3333, 0.5268], ["C", 0.0, 0.6667, 0.5268], ["C", 0.0, 0.1667, 0.5268], ["Si", 0.1667, 0.5, 0.4856], ["Si", 0.3333, 0.8333, 0.4856], ["Si", 0.1667, 1.0, 0.4856], ["Si", 0.3333, 0.3333, 0.4856], ["Si", 0.5, 0.6667, 0.4856], ["Si", 0.5, 0.1667, 0.4856], ["Si", 0.6667, 0.5, 0.4856], ["Si", 0.8333, 0.8333, 0.4856], ["Si", 0.6667, 1.0, 0.4856], ["Si", 0.8333, 0.3333, 0.4856], ["Si", 0.0, 0.6667, 0.4856], ["Si", 0.0, 0.1667, 0.4856], ["C", 0.1667, 0.6667, 0.4719], ["C", 0.3333, 0.0, 0.4719], ["C", 0.1667, 0.1667, 0.4719], ["C", 0.3333, 0.5, 0.4719], ["C", 0.5, 0.8333, 0.4719], ["C", 0.5, 0.3333, 0.4719], ["C", 0.6667, 0.6667, 0.4719], ["C", 0.8333, 0.0, 0.4719], ["C", 0.6667, 0.1667, 0.4719], ["C", 0.8333, 0.5, 0.4719], ["C", 0.0, 0.8333, 0.4719], ["C", 0.0, 0.3333, 0.4719], ["Si", 0.1667, 0.6667, 0.431], ["Si", 0.3333, 0.0, 0.431], ["Si", 0.1667, 0.1667, 0.431], ["Si", 0.3333, 0.5, 0.431], ["Si", 0.5, 0.8333, 0.431], ["Si", 0.5, 0.3333, 0.431], ["Si", 0.6667, 0.6667, 0.431], ["Si", 0.8333, 0.0, 0.431], ["Si", 0.6667, 0.1667, 0.431], ["Si", 0.8333, 0.5, 0.431], ["Si", 0.0, 0.8333, 0.431], ["Si", 0.0, 0.3333, 0.431], ["C", 1.0, 0.5, 0.4174], ["C", 0.1667, 0.8333, 0.4174], ["C", 0.0, 0.0, 0.4174], ["C", 0.1667, 0.3333, 0.4174], ["C", 0.3333, 0.6667, 0.4174], ["C", 0.3333, 0.1667, 0.4174], ["C", 0.5, 0.5, 0.4174], ["C", 0.6667, 0.8333, 0.4174], ["C", 0.5, 1.0, 0.4174], ["C", 0.6667, 0.3333, 0.4174], ["C", 0.8333, 0.6667, 0.4174], ["C", 0.8333, 0.1667, 0.4174], ["Si", 1.0, 0.5, 0.3763], ["Si", 0.1667, 0.8333, 0.3763], ["Si", 0.0, 0.0, 0.3763], ["Si", 0.1667, 0.3333, 0.3763], ["Si", 0.3333, 0.6667, 0.3763], ["Si", 0.3333, 0.1667, 0.3763], ["Si", 0.5, 0.5, 0.3763], ["Si", 0.6667, 0.8333, 0.3763], ["Si", 0.5, 1.0, 0.3763], ["Si", 0.6667, 0.3333, 0.3763], ["Si", 0.8333, 0.6667, 0.3763], ["Si", 0.8333, 0.1667, 0.3763], ["C", 0.1667, 0.6667, 0.3626], ["C", 0.3333, 0.0, 0.3626], ["C", 0.1667, 0.1667, 0.3626], ["C", 0.3333, 0.5, 0.3626], ["C", 0.5, 0.8333, 0.3626], ["C", 0.5, 0.3333, 0.3626], ["C", 0.6667, 0.6667, 0.3626], ["C", 0.8333, 0.0, 0.3626], ["C", 0.6667, 0.1667, 0.3626], ["C", 0.8333, 0.5, 0.3626], ["C", 0.0, 0.8333, 0.3626], ["C", 0.0, 0.3333, 0.3626], ["H", 0.1667, 0.6667, 0.3394], ["H", 0.3333, 0.0, 0.3394], ["H", 0.1667, 0.1667, 0.3394], ["H", 0.3333, 0.5, 0.3394], ["H", 0.5, 0.8333, 0.3394], ["H", 0.5, 0.3333, 0.3394], ["H", 0.6667, 0.6667, 0.3394], ["H", 0.8333, 0.0, 0.3394], ["H", 0.6667, 0.1667, 0.3394], ["H", 0.8333, 0.5, 0.3394], ["H", 0.0, 0.8333, 0.3394], ["H", 0.0, 0.3333, 0.3394], ["Si", 0.9949, 0.4981, 0.9998], ["Si", 0.164, 0.8307, 0.0012], ["Si", 0.0011, 0.9998, 0.9984], ["Si", 0.1583, 0.3302, 0.9993], ["Si", 0.3306, 0.6669, 0.0002], ["Si", 0.3303, 0.1664, 0.999], ["Si", 0.4968, 0.4999, 0.0013], ["Si", 0.6642, 0.835, 0.0002], ["Si", 0.4953, 0.998, 0.9994], ["Si", 0.6657, 0.3388, 0.9981], ["Si", 0.8312, 0.6656, 0.0005], ["Si", 0.8267, 0.1668, 0.0013], ["C", 0.1635, 0.6642, 0.0136], ["C", 0.3309, 0.9997, 0.0131], ["C", 0.1646, 0.1669, 0.013], ["C", 0.3279, 0.4983, 0.0129], ["C", 0.4976, 0.8335, 0.0138], ["C", 0.497, 0.3329, 0.0129], ["C", 0.6643, 0.6683, 0.0137], ["C", 0.833, 0.0006, 0.0124], ["C", 0.6601, 0.1669, 0.0129], ["C", 0.8315, 0.4999, 0.0141], ["C", 0.9988, 0.8337, 0.0133], ["C", 0.9947, 0.3319, 0.0141], ["Si", 0.1658, 0.6658, 0.0547], ["Si", 0.3332, 0.0002, 0.0544], ["Si", 0.1663, 0.1667, 0.0541], ["Si", 0.3319, 0.4994, 0.0544], ["Si", 0.4995, 0.8334, 0.0547], ["Si", 0.4995, 0.333, 0.0542], ["Si", 0.6663, 0.6671, 0.0547], ["Si", 0.8337, 1.0, 0.0543], ["Si", 0.665, 0.1669, 0.0543], ["Si", 0.833, 0.4995, 0.0545], ["Si", 0.0, 0.8336, 0.0545], ["Si", 0.9989, 0.333, 0.0547], ["C", 0.1667, 0.5, 0.0682], ["C", 0.3333, 0.8333, 0.0682], ["C", 0.1667, 1.0, 0.0682], ["C", 0.3333, 0.3333, 0.0682], ["C", 0.5, 0.6667, 0.0682], ["C", 0.5, 0.1667, 0.0682], ["C", 0.6667, 0.5, 0.0682], ["C", 0.8333, 0.8333, 0.0682], ["C", 0.6667, 1.0, 0.0682], ["C", 0.8333, 0.3333, 0.0682], ["C", 0.0, 0.6667, 0.0682], ["C", 0.0, 0.1667, 0.0682], ["Si", 0.1667, 0.5, 0.1093], ["Si", 0.3333, 0.8333, 0.1093], ["Si", 0.1667, 1.0, 0.1093], ["Si", 0.3333, 0.3333, 0.1093], ["Si", 0.5, 0.6667, 0.1093], ["Si", 0.5, 0.1667, 0.1093], ["Si", 0.6667, 0.5, 0.1093], ["Si", 0.8333, 0.8333, 0.1093], ["Si", 0.6667, 1.0, 0.1093], ["Si", 0.8333, 0.3333, 0.1093], ["Si", 0.0, 0.6667, 0.1093], ["Si", 0.0, 0.1667, 0.1093], ["C", 0.1667, 0.6667, 0.123], ["C", 0.3333, 0.0, 0.123], ["C", 0.1667, 0.1667, 0.123], ["C", 0.3333, 0.5, 0.123], ["C", 0.5, 0.8333, 0.123], ["C", 0.5, 0.3333, 0.123], ["C", 0.6667, 0.6667, 0.123], ["C", 0.8333, 0.0, 0.123], ["C", 0.6667, 0.1667, 0.123], ["C", 0.8333, 0.5, 0.123], ["C", 0.0, 0.8333, 0.123], ["C", 0.0, 0.3333, 0.123], ["Si", 0.1667, 0.6667, 0.164], ["Si", 0.3333, 0.0, 0.164], ["Si", 0.1667, 0.1667, 0.164], ["Si", 0.3333, 0.5, 0.164], ["Si", 0.5, 0.8333, 0.164], ["Si", 0.5, 0.3333, 0.164], ["Si", 0.6667, 0.6667, 0.164], ["Si", 0.8333, 0.0, 0.164], ["Si", 0.6667, 0.1667, 0.164], ["Si", 0.8333, 0.5, 0.164], ["Si", 0.0, 0.8333, 0.164], ["Si", 0.0, 0.3333, 0.164], ["C", 1.0, 0.5, 0.1775], ["C", 0.1667, 0.8333, 0.1775], ["C", 0.0, 0.0, 0.1775], ["C", 0.1667, 0.3333, 0.1775], ["C", 0.3333, 0.6667, 0.1775], ["C", 0.3333, 0.1667, 0.1775], ["C", 0.5, 0.5, 0.1775], ["C", 0.6667, 0.8333, 0.1775], ["C", 0.5, 1.0, 0.1775], ["C", 0.6667, 0.3333, 0.1775], ["C", 0.8333, 0.6667, 0.1775], ["C", 0.8333, 0.1667, 0.1775], ["Si", 1.0, 0.5, 0.2187], ["Si", 0.1667, 0.8333, 0.2187], ["Si", 0.0, 0.0, 0.2187], ["Si", 0.1667, 0.3333, 0.2187], ["Si", 0.3333, 0.6667, 0.2187], ["Si", 0.3333, 0.1667, 0.2187], ["Si", 0.5, 0.5, 0.2187], ["Si", 0.6667, 0.8333, 0.2187], ["Si", 0.5, 1.0, 0.2187], ["Si", 0.6667, 0.3333, 0.2187], ["Si", 0.8333, 0.6667, 0.2187], ["Si", 0.8333, 0.1667, 0.2187], ["C", 0.1667, 0.6667, 0.2323], ["C", 0.3333, 0.0, 0.2323], ["C", 0.1667, 0.1667, 0.2323], ["C", 0.3333, 0.5, 0.2323], ["C", 0.5, 0.8333, 0.2323], ["C", 0.5, 0.3333, 0.2323], ["C", 0.6667, 0.6667, 0.2323], ["C", 0.8333, 0.0, 0.2323], ["C", 0.6667, 0.1667, 0.2323], ["C", 0.8333, 0.5, 0.2323], ["C", 0.0, 0.8333, 0.2323], ["C", 0.0, 0.3333, 0.2323], ["H", 0.1667, 0.6667, 0.2556], ["H", 0.3333, 0.0, 0.2556], ["H", 0.1667, 0.1667, 0.2556], ["H", 0.3333, 0.5, 0.2556], ["H", 0.5, 0.8333, 0.2556], ["H", 0.5, 0.3333, 0.2556], ["H", 0.6667, 0.6667, 0.2556], ["H", 0.8333, 0.0, 0.2556], ["H", 0.6667, 0.1667, 0.2556], ["H", 0.8333, 0.5, 0.2556], ["H", 0.0, 0.8333, 0.2556], ["H", 0.0, 0.3333, 0.2556], ["O", 0.8376, 0.6794, 0.6305], ["O", 0.2034, 0.7875, 0.7785], ["O", 0.9412, 0.6564, 0.9128], ["O", 0.2485, 0.6071, 0.6803], ["O", 0.8114, 0.1679, 0.9653], ["O", 0.2182, 0.6773, 0.9086], ["Hf", 0.8791, 0.33, 0.6576], ["O", 0.5958, 0.1063, 0.9072], ["O", 0.594, 0.8556, 0.8601], ["O", 0.0772, 0.0117, 0.8872], ["Hf", 0.216, 0.0038, 0.78], ["O", 0.673, 0.3588, 0.9634], ["Hf", 0.8789, 0.3455, 0.8284], ["O", 0.1983, 0.2813, 0.855], ["O", 0.8148, 0.4527, 0.858], ["Hf", 0.0564, 0.081, 0.7216], ["Hf", 0.4832, 0.1611, 0.6611], ["O", 0.4856, 0.9991, 0.6316], ["Hf", 0.3784, 0.3748, 0.8841], ["Hf", 0.3236, 0.8027, 0.6593], ["Hf", 0.6718, 0.0088, 0.831], ["O", 0.5144, 0.8095, 0.6794], ["O", 0.8478, 0.8305, 0.8282], ["O", 0.5135, 0.5087, 0.6326], ["O", 0.395, 0.5509, 0.9092], ["O", 0.9959, 0.4873, 0.6301], ["O", 0.7911, 0.001, 0.6888], ["O", 0.2091, 0.9402, 0.824], ["O", 0.3567, 0.4245, 0.7971], ["Hf", 0.8798, 0.9, 0.7858], ["O", 0.7593, 0.1718, 0.7365], ["O", 0.9922, 0.4868, 0.9642], ["O", 0.6832, 0.1957, 0.681], ["O", 0.2671, 0.9516, 0.9143], ["O", 0.0302, 0.7244, 0.8574], ["O", 0.0192, 0.9626, 0.6836], ["Hf", 0.9804, 0.326, 0.9395], ["Hf", 0.9584, 0.643, 0.7632], ["Hf", 0.2245, 0.9704, 0.8679], ["O", 0.316, 0.1544, 0.6839], ["O", 0.1775, 0.8243, 0.965], ["O", 0.9677, 0.3632, 0.6972], ["Hf", 0.3951, 0.7564, 0.7711], ["O", 0.5553, 0.3606, 0.6824], ["Nb", 0.8024, 0.3782, 0.7191], ["O", 0.4895, 0.983, 0.9628], ["O", 0.077, 0.0596, 0.7935], ["O", 0.3374, 0.6802, 0.9641], ["Hf", 0.8304, 0.6412, 0.8312], ["Hf", 0.225, 0.4381, 0.8253], ["O", 0.6739, 0.6745, 0.6776], ["Hf", 0.4293, 0.3056, 0.7197], ["O", 0.6695, 0.3342, 0.6315], ["Hf", 0.7028, 0.5216, 0.6579], ["O", 0.5903, 0.2594, 0.7319], ["O", 0.0591, 0.3785, 0.899], ["Hf", 0.6721, 0.0223, 0.9341], ["O", 0.5188, 0.9539, 0.7999], ["Hf", 0.6157, 0.0028, 0.7032], ["O", 0.3213, 0.1562, 0.9635], ["O", 0.4171, 0.9789, 0.6857], ["Hf", 0.9213, 0.2142, 0.7671], ["Nb", 0.5498, 0.5368, 0.7875], ["O", 0.5657, 0.7184, 0.7807], ["Hf", 0.4088, 0.718, 0.8774], ["Nb", 0.3046, 0.8173, 0.9376], ["Nb", 0.5295, 0.6594, 0.9385], ["O", 0.6802, 0.8398, 0.6297], ["Hf", 0.1733, 0.7263, 0.8243], ["O", 0.5276, 0.4531, 0.7517], ["O", 0.0986, 0.2801, 0.7428], ["O", 0.3779, 0.4629, 0.7001], ["O", 0.1751, 0.3152, 0.6316], ["O", 0.9539, 0.4418, 0.7493], ["O", 0.6833, 0.6762, 0.9203], ["O", 0.4992, 0.5144, 0.9654], ["O", 0.8048, 0.0364, 0.7969], ["O", 0.8207, 0.3805, 0.9116], ["O", 0.2495, 0.1315, 0.7392], ["Hf", 0.0222, 0.1774, 0.8817], ["O", 0.223, 0.2504, 0.9124], ["O", 0.3041, 0.6507, 0.8102], ["O", 0.0922, 0.5128, 0.8474], ["O", 0.8889, 0.1763, 0.8505], ["O", 0.7636, 0.2593, 0.7913], ["O", 0.023, 0.8561, 0.7556], ["O", 0.2825, 0.6028, 0.7434], ["O", 0.3124, 0.8248, 0.8601], ["O", 0.3362, 0.1626, 0.6298], ["O", 0.6588, 0.1819, 0.8445], ["O", 0.8736, 0.1115, 0.9159], ["O", 0.4247, 0.1457, 0.7814], ["O", 0.8869, 0.0143, 0.7478], ["Hf", 0.1807, 0.4494, 0.713], ["O", 0.1878, 0.8244, 0.632], ["Hf", 0.5812, 0.1194, 0.769], ["O", 0.9941, 0.0003, 0.6301], ["O", 0.3626, 0.6745, 0.6304], ["O", 0.8397, 0.4826, 0.6796], ["O", 0.12, 0.2399, 0.6901], ["O", 0.8411, 0.1704, 0.6303], ["Hf", 0.1718, 0.0649, 0.9334], ["Hf", 0.1631, 0.1489, 0.6571], ["Hf", 0.6264, 0.265, 0.8818], ["O", 0.3971, 0.179, 0.8718], ["O", 0.0159, 0.0009, 0.9628], ["O", 0.6201, 0.5033, 0.8241], ["O", 0.4984, 0.8239, 0.9182], ["O", 0.505, 0.9326, 0.7426], ["O", 0.0358, 0.3392, 0.8025], ["Hf", 0.4523, 0.6089, 0.6668], ["O", 0.9593, 0.5789, 0.8065], ["O", 0.1325, 0.3225, 0.9641], ["O", 0.8134, 0.5515, 0.7313], ["O", 0.6549, 0.8432, 0.9639], ["Hf", 0.8211, 0.8783, 0.6619], ["Hf", 0.998, 0.5485, 0.8876], ["Hf", 0.7573, 0.5255, 0.9327], ["O", 0.3906, 0.5436, 0.8565], ["O", 0.7987, 0.6638, 0.7842], ["O", 0.579, 0.4141, 0.8997], ["O", 0.8283, 0.6621, 0.966]]}, "definitions": "The barrier for holes is the channel's valence edge less the insulator's, and that for electrons is the insulator's conduction edge less the channel's. By our own rule, the glass's valence edge passes over one filled level for every 20 anions, which in oxides usually puts it 0.2 to 0.7 eV under the highest, and with nitrogen can put it further. Its conduction edge passes over up to as many empty levels that are spread over fewer than ten atoms.", "run_times": ["r²SCAN and HSE06 on the channel's crystal (8 atoms): 8 s on 16 vCPUs (Intel Xeon).", "melt, quench and vibrations of the glass with PET-MAD, 6 runs (110 atoms): 1,547 to 1,748 s each on 4 vCPUs (AMD EPYC).", "r²SCAN relaxation of the glass in the DFT code, 6 runs (110 atoms): 543 to 1,457 s each on 16 vCPUs (Intel Xeon).", "levels of the glass in the DFT code, once with HSE06 and twice with dielectric-dependent PBE0, 6 runs (110 atoms): 823 to 1,585 s each on 16 vCPUs (Intel Xeon).", "melt and quench of the insulator on the channel with PET-MAD, 10 runs (290 atoms): 942 to 1,781 s each on 16 vCPUs (AMD EPYC, Intel Xeon).", "r²SCAN relaxation of the stack in the DFT code, 10 runs (386 atoms): 286 to 1,109 s each on 16 vCPUs (Intel Xeon)."]}